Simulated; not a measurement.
{"formula": "Mg3SbN", "space_group": "Pm-3m", "property": "surface energy and band edges", "of": {"face": "(1 0 0)", "termination": "half a plane of MgSb, with Mg2N at 2.17 Å beneath it as cut"}, "method": {"name": "r²SCAN on a slab, with HSE06 for the band edges that are marked so", "program": "dft", "known_error": "In our tests on ten faces, ionisation energies were on average 0.4 eV off in HSE06 and 0.8 in r²SCAN, and up to 1.1 and 1.7 too low (MgO), and seven faces' affinities 0.3 and 0.4 eV off on average, and up to 0.9 and 1.2; the surface energy is untested."}, "notes": ["The band edges are the crystal's own, and leave out the face's states in the gap.", "The cut leaves half of one plane on each side, and a face that ends in a whole plane can have very different values.", "The cut breaks 31.8 Mg–Sb (3.07 Å) and 5.3 Mg–N (2.17 Å) bonds per nm², for the two new faces together.", "The slab is bare and stoichiometric. A learned potential (PET-OMat) chose its cut and starting positions, from which r²SCAN relaxed it, with its middle held. A reconstruction may have been missed.", "The remaining notes are on the crystal's structure and ground state.", "The gap in r²SCAN is typically 20 to 30% too narrow, by our tests.", "With spin–orbit coupling a gap in r²SCAN is usually too narrow, so it needn't be nearer the real one than the gap without."], "caution": "Some of these results are doubtful; see the notes after them.", "values": {"surface_energy_J_per_m2": 1.23, "ionisation_energy_eV": 4.66, "electron_affinity_eV": 3.44, "ionisation_energy_hse06_eV": 4.83, "electron_affinity_hse06_eV": 3.41, "gap_at_face_eV": 0.81, "filled_surface_states_above_valence_top_eV": 0.24, "empty_surface_states_below_conduction_bottom_eV": 0.17, "tensile_surface_stress_averaged_over_directions_N_per_m": 0.3, "outer_atoms_move_out_from_slab_middle_A": {"Mg": -0.1, "Sb": 0.18}}, "structure": {"cell": {"a": 4.344}, "sites": [["Mg", "3c", 0, 0.5, 0.5], ["Sb", "1a", 0, 0, 0], ["N", "1b", 0.5, 0.5, 0.5]], "relaxed_in": "r²SCAN", "starting_structure": "a calculated one from the Materials Project", "slab": {"atoms": 60, "thickness_A": 26.1, "surface_cell": {"a": 4.34, "b": 8.69, "gamma": 90.0}}}, "ground_state": {"method": "r²SCAN", "program": "dft", "energy_above_hull_meV_per_atom": 0, "magnetic_order": "none"}, "notes_on_the_results": {"notes": ["The values leave out spin–orbit coupling, which takes the crystal's gap from 1.22 to 1.08 eV, and can move both band edges.", "Another cut of this face, which the learned potential puts about as low or lower, wasn't calculated to the end or failed a check."]}, "run_times": {"this_property": ["The learned potential PET-OMat, first guess at the structure, which DFT may not use (5 atoms): 9 s on 4 vCPUs (AMD EPYC).", "The learned potential PET-OMat, screening and relaxations of candidate slabs, 3 runs (at most 128 atoms): from 34 s (1 face) to 77 s (7 faces) on 16 vCPUs (Intel Xeon), summing to 2.6 min.", "r²SCAN single point, 5 runs: from 4 s (5 atoms, 150 k-points) to 47 s (40 atoms, 8 k-points, cell with vacuum) on 4 vCPUs (Intel Xeon), summing to 2.2 min.", "r²SCAN single point, 6 runs (cell with vacuum): from 26 s (70 atoms, 12 k-points) to 84 s (60 atoms, 28 k-points) on 16 vCPUs, summing to 4.4 min.", "r²SCAN single point, 4 runs: from 8 s (10 atoms, 96 k-points) to 46 s (50 atoms, 12 k-points, cell with vacuum) on 4 vCPUs (Intel Xeon), summing to 75 s.", "r²SCAN single point (60 atoms, 9 k-points, cell with vacuum): 22 s on 16 vCPUs (AMD EPYC).", "r²SCAN relaxation in a fixed cell, 2 runs (cell with vacuum, 6 steps): 1.8 min (60 atoms, 4 k-points) and 1.9 min (50 atoms, 6 k-points) on 4 vCPUs (Intel Xeon).", "r²SCAN relaxation in a fixed cell, 4 runs (cell with vacuum): from 30 s (40 atoms, 8 k-points, 5 steps) to 73 s (90 atoms, 4 k-points, 6 steps) on 16 vCPUs (Intel Xeon), summing to 3.4 min.", "r²SCAN single point with band energies, 3 runs (cell with vacuum): from 78 s (70 atoms, 12 k-points, bands at 16 k-points) to 4.3 min (90 atoms, 9 k-points, bands at 14 k-points) on 16 vCPUs (Intel Xeon), summing to 9.8 min.", "r²SCAN single point with band energies, 2 runs (5 atoms, bands at 1 k-point): 5 s (256 k-points) and 6 s (5×5×5 k-mesh) on 4 vCPUs (Intel Xeon).", "HSE06 single point with band energies (5 atoms, 256 k-points, bands at 3 k-points): 14 s on 16 vCPUs (AMD EPYC).", "HSE06 single point, 3 runs (cell with vacuum): from 1.7 min (50 atoms, 4 k-points) to 2.6 min (60 atoms, 4 k-points) on 16 vCPUs (Intel Xeon), summing to 6.6 min.", "Together these used 7.8 vCPU-hours.", "These runs were for 4 cuts of its faces together."]}}